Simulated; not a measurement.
{"formula": "Ni6SnAs", "space_group": "P4/mmm", "property": "electric field gradients and quadrupole couplings", "method": {"name": "r²SCAN", "program": "our DFT code", "known_error": "In our tests on 74 crystals, 83 quadrupole couplings of various elements lay typically 10% from the measured ones, and within 25% four times in five, though small ones can be far off."}, "notes": ["The gradients are for atoms at rest. Vzz is the tensor's principal value of largest size. A coupling is the size of eQVzz/h, for the isotope's tabulated quadrupole moment Q (Stone, IAEA, INDC(NDS)-0833, 2021). A site's number counts its element's sites in the structure's order.", "Spin–orbit coupling is left out, which can move the gradients at and beside Sn. In our tests it moved some heavy elements' by next to nothing, and Bi's in Bi₂Se₃ by over half."], "caution": "Some of these results are doubtful; see the notes after them.", "structure": {"cell": {"a": 3.624, "c": 7.217}, "sites": [["Ni", "1a", 0, 0, 0], ["Ni", "1b", 0, 0, 0.5], ["Ni", "4i", 0, 0.5, 0.2634], ["Sn", "1c", 0.5, 0.5, 0], ["As", "1d", 0.5, 0.5, 0.5]], "relaxed_in": "r²SCAN", "starting_structure": "a calculated one from the Alexandria database"}, "values": {"sites": {"Ni1": {"Vzz_1e21_V_per_m2": -4.38, "asymmetry": 0.0, "isotope": "61Ni", "quadrupole_coupling_size_MHz": 17.1, "highest_NQR_line_MHz": 8.57}, "Ni2": {"Vzz_1e21_V_per_m2": -6.38, "asymmetry": 0.0, "isotope": "61Ni", "quadrupole_coupling_size_MHz": 25.0, "highest_NQR_line_MHz": 12.5}, "Ni3": {"Vzz_1e21_V_per_m2": -5.34, "asymmetry": 0.14, "isotope": "61Ni", "quadrupole_coupling_size_MHz": 20.9, "highest_NQR_line_MHz": 10.5}, "Sn": {"Vzz_1e21_V_per_m2": 1.1, "asymmetry": 0.0}, "As": {"Vzz_1e21_V_per_m2": -1.02, "asymmetry": 0.0, "Vzz_axis": "along c", "isotope": "75As", "quadrupole_coupling_size_MHz": 7.64, "highest_NQR_line_MHz": 3.82}}}, "ground_state": {"method": "r²SCAN", "program": "our DFT code", "energy_above_hull_meV_per_atom": 44, "magnetic_order": "none"}, "notes_on_the_results": {"notes": ["By Löwdin's projections, As's p orbital along the axis of Vzz holds 1.24 electrons, and the two across it 1.25 each on average. These counts move charge from anions to cations, so they compare only between sites with like neighbours, and to about 0.03 electron. In our tests an imbalance of under 0.2 electron followed the gradient poorly.", "The gradient at Ni1, Ni2 and Ni3 is less sure than the known error says. In our repeats of gradients over 0.3 × 10²¹ V/m² that passed our other checks, our DFT code's and VASP's sizes differed by over a quarter at 17 of 48 sites of Ni and 12 of 44 of Ir, against 4% of all others.", "At Ni1, Ni2, Ni3 and Sn, a coarser mesh of k-points may change the gradient by up to a quarter, or by 0.04 × 10²¹ V/m² where it is small."]}, "run_times": {"this_property": ["Our DFT code, r²SCAN single point with electric field gradients (8 atoms, 4,096 k-points): 20 s on 16 vCPUs (AMD EPYC).", "Our DFT code, r²SCAN single point with electric field gradients (8 atoms, 1,960 k-points): 36 s on 4 vCPUs (AMD EPYC).", "Our DFT code, r²SCAN single point (8 atoms, 968 k-points): 27 s on 4 vCPUs (AMD EPYC).", "Together these used 9.5 vCPU-minutes."]}}